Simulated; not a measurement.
{"formula": "Cr3Ir", "space_group": "Pm-3n", "property": "sound speeds, the Debye temperature, and rough estimates of the thermal conductivity", "method": {"name": "Christoffel's equation for sound, starting from the crystal as relaxed in r²SCAN", "program": "dft", "run_in": "r²SCAN", "by_quantity": ["Debye temperature, longitudinal speed of sound, transverse speed of sound: r²SCAN, from the elastic constants"], "in_general": "The elastic constants, from strained cells in the ground state's own method, give the speeds and the Debye temperature. Cahill's model gives the conductivity of a glass, and Slack's formula a rough one for the crystal, with no scattering calculated and the anharmonicity guessed from Poisson's ratio. In our test on 51 measured crystals, with r²SCAN's elastic constants, Slack's was typically off by a factor of 2.6, either way. The ground state's own program gives the stresses. Our own scripts fit the elastic constants to them, and apply the published formulas."}, "structure": {"cell": {"a": 4.716}, "sites": [["Cr", "6c", 0.25, 0, 0.5], ["Ir", "2a", 0, 0, 0]], "relaxed_in": "r²SCAN", "starting_structure": "a measured one from the Crystallography Open Database"}, "values": {"longitudinal_sound_speed_of_a_polycrystal_in_km/s": 5.32, "shear_sound_speed_of_a_polycrystal_in_km/s": 3.11, "Debye_mean_of_the_sound_speeds_in_km/s": 3.44, "highest_sound_speed_in_any_direction_in_km/s": 5.63, "lowest_sound_speed_in_any_direction_in_km/s": 2.87, "acoustic_impedance_of_a_polycrystal_in_MRayl": 58.6, "Debye_temperature_from_the_elastic_constants_in_K": 434, "least_lattice_thermal_conductivity_at_300_K_by_Cahill's_model_in_W/(m_K)": 1.02, "lattice_thermal_conductivity_at_300_K_by_Slack's_formula_in_W/(m_K)": null}, "notes_on_the_results": {"notes": ["Sound, from the elastic constants by the DFT code's r²SCAN: in a polycrystal 5.32 km/s lengthwise and 3.11 in shear, from a bulk modulus of 169 GPa, a shear modulus of 107 GPa and a density of 11.03 g/cm³. Its acoustic impedance is 58.6 MRayl.", "The three waves' speeds in km/s are 5.63, 2.87 and 2.87 along a. Over all directions they range from 2.87 to 5.63.", "Debye temperature: 434 K, from a mean speed of 3.44 km/s, which is over the single crystal's directions and weights the slowest waves most.", "Cahill's model gives 1.02 W/(m K) at 300 K for the conductivity that its lattice would have as a glass, which is roughly the least that it could have.", "In r²SCAN it is a metal, whose electrons carry and scatter heat, so Slack's estimate is left out."]}, "run_times": {"this_calculation": ["r²SCAN relaxation in a fixed cell for the elastic constants, 5 runs (8 atoms, 14×14×14 k-mesh, spin-polarised): from 2.6 min (2 steps) to 9.6 min (5 steps) on 16 vCPUs, summing to 36 min."]}}